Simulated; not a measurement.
{"material": "amorphous Zr₀.₈Al₀.₂O₁.₉ on Ge", "family": "amorphous insulators on silicon, germanium and other cubic channels", "design": {"channel": "Ge", "host": "Zr", "guest": "Al", "share": 0.2, "nitrogen": 0}, "what": "one cell of amorphous Zr₀.₈Al₀.₂O₁.₉", "formula": "Al8Zr32O76", "method": "Quenched from the melt with the learned potential PET-MAD, which also gave the vibrations, and relaxed with its cell in r²SCAN (our DFT code). The gap with vibrations is from one snapshot, so its difference from the gap at rest is noisy. A gap is at Γ. It passes over one filled level for every 20 anions, and up to as many empty ones that are spread over fewer than ten atoms. The optical permittivity is from r²SCAN in VASP.", "check_against_measurements": {"summary": "This method failed its check, against internal photoemission from one group on 12 channels and photoemission from seven groups on silicon. Between channels, a change in the insulator's conduction edge over the channel's valence edge was 0.68 eV off (root mean square), where 0.5 was allowed and predicting no change gives 0.70. A change of insulator was 0.69 eV off for electrons, against 0.64, and 0.87 for holes, against 0.92. Without silica, both were about twice as far off as predicting no change. Against internal photoemission, the conduction edges of insulators other than silica lay 0.5 eV too low on silicon, on average, and 0.5 eV too high on germanium. Barriers for holes were 0.7 eV too high on average, and Al₂O₃'s and HfO₂'s on silicon 0.9 to 2.3 eV too high. Nine of the alloy channels weren't compared, SiGe among them. The channel's gap, which the barrier for electrons subtracts, is unchecked, as are the density, the permittivity and the bonds.", "properties": {}}, "caveats": ["By our own rule, a cell is partly crystallised if its cations' strongest Bragg peak is over half a perfect crystal's. Glassy ones have 0.15 to 0.4 of it, and some lie between.", "The hybrid's gaps of these glasses can miss those of real films by about 2 eV either way. Silica's is 9.9 eV against a measured 8.9 (Afanas'ev and Stesmans, 2000)."], "quench_ps": 13.8, "partly_crystallised": false, "density_g_cm3": 4.849, "optical_permittivity_zz": 4.206, "gap_ev": {"r2scan": 4.133, "hse06": 5.209, "dielectric_dependent_pbe0": 5.861, "dielectric_dependent_pbe0_with_vibrations": 5.598}, "cations": {"Al": {"anions_around": 4.25, "median_bond_angstrom": 1.785}, "Zr": {"anions_around": 6.594, "median_bond_angstrom": 2.144}}, "largest_force_left_ev_angstrom": 0.036, "structure_from_learned_potential": {"lattice_angstrom": [[11.445, 0.0, 0.0], [0.0, 11.445, 0.0], [0.0, 0.0, 11.445]], "sites_fractional": [["O", 0.0645, 0.5418, 0.1808], ["O", 0.8993, 0.8596, 0.8012], ["O", 0.1524, 0.3168, 0.1819], ["O", 0.4222, 0.709, 0.6578], ["Zr", 0.2976, 0.3207, 0.6592], ["O", 0.3543, 0.2407, 0.4934], ["O", 0.8739, 0.2383, 0.6627], ["Zr", 0.6686, 0.1305, 0.2469], ["Zr", 0.8947, 0.2522, 0.8399], ["Zr", 0.9534, 0.5434, 0.3192], ["O", 0.3558, 0.1735, 0.7324], ["Al", 0.0468, 0.0542, 0.5174], ["Zr", 0.7532, 0.3892, 0.1923], ["O", 0.5077, 0.1003, 0.9248], ["Zr", 0.8326, 0.8789, 0.6287], ["O", 0.5213, 0.4984, 0.4292], ["Zr", 0.0884, 0.7636, 0.4695], ["Zr", 0.8512, 0.9139, 0.3417], ["Zr", 0.4521, 0.5461, 0.5893], ["Zr", 0.0358, 0.2326, 0.2852], ["O", 0.6817, 0.3044, 0.5507], ["O", 0.8671, 0.8797, 0.1624], ["O", 0.7681, 0.7114, 0.7166], ["O", 0.7559, 0.229, 0.106], ["Zr", 0.29, 0.8045, 0.7355], ["Zr", 0.1704, 0.8357, 0.9997], ["O", 0.4469, 0.8816, 0.8011], ["O", 0.1858, 0.763, 0.6074], ["O", 0.5467, 0.5457, 0.7641], ["O", 0.7684, 0.0376, 0.5185], ["O", 0.94, 0.365, 0.9614], ["Al", 0.2076, 0.4813, 0.4094], ["O", 0.8592, 0.0839, 0.266], ["O", 0.32, 0.9392, 0.9915], ["O", 0.0635, 0.1769, 0.8556], ["O", 0.6754, 0.737, 0.1872], ["Zr", 0.4834, 0.0612, 0.7488], ["Zr", 0.6735, 0.6124, 0.0581], ["O", 0.7822, 0.5888, 0.388], ["O", 0.2934, 0.7185, 0.889], ["O", 0.1101, 0.8892, 0.1742], ["O", 0.6781, 0.2911, 0.3204], ["O", 0.7725, 0.4749, 0.6916], ["O", 0.4508, 0.3295, 0.2879], ["O", 0.347, 0.4417, 0.0691], ["Zr", 0.5865, 0.7433, 0.7362], ["O", 0.9682, 0.0048, 0.6456], ["O", 0.8095, 0.6471, 0.956], ["O", 0.0072, 0.171, 0.1121], ["O", 0.1094, 0.6016, 0.4114], ["O", 0.721, 0.2806, 0.8503], ["O", 0.5164, 0.8208, 0.3958], ["Zr", 0.9946, 0.333, 0.5516], ["Zr", 0.5294, 0.306, 0.4403], ["O", 0.6246, 0.1395, 0.6897], ["O", 0.1524, 0.0983, 0.3395], ["Zr", 0.1202, 0.268, 0.0078], ["O", 0.4905, 0.6129, 0.0252], ["O", 0.2716, 0.1821, 0.0213], ["O", 0.162, 0.8989, 0.8227], ["O", 0.6046, 0.7577, 0.9131], ["Al", 0.1975, 0.4629, 0.1448], ["Zr", 0.3244, 0.0785, 0.4572], ["O", 0.6721, 0.9547, 0.2995], ["Al", 0.7461, 0.1719, 0.5955], ["O", 0.6441, 0.8946, 0.6565], ["O", 0.9343, 0.4897, 0.5079], ["O", 0.3028, 0.7579, 0.1154], ["O", 0.9586, 0.7401, 0.3105], ["O", 0.2962, 0.4803, 0.5333], ["O", 0.8424, 0.54, 0.1447], ["O", 0.5484, 0.1157, 0.403], ["O", 0.1078, 0.3631, 0.4075], ["O", 0.3373, 0.0049, 0.2472], ["Zr", 0.5979, 0.9525, 0.4817], ["Zr", 0.4457, 0.4816, 0.2143], ["Zr", 0.3913, 0.0769, 0.0728], ["Zr", 0.8817, 0.0455, 0.0763], ["O", 0.4367, 0.9922, 0.5687], ["O", 0.3184, 0.4579, 0.7702], ["Al", 0.1865, 0.9655, 0.2766], ["Zr", 0.3833, 0.8105, 0.2641], ["O", 0.2347, 0.8493, 0.3717], ["Al", 0.6549, 0.8859, 0.1574], ["O", 0.1409, 0.4473, 0.995], ["Zr", 0.6113, 0.2434, 0.9862], ["O", 0.91, 0.3661, 0.2833], ["O", 0.8606, 0.0909, 0.8998], ["O", 0.1226, 0.3252, 0.6604], ["Al", 0.8771, 0.7079, 0.8318], ["Zr", 0.439, 0.7912, 0.9814], ["O", 0.1933, 0.0527, 0.5614], ["Zr", 0.9796, 0.5427, 1.0], ["O", 0.9802, 0.1821, 0.4617], ["O", 0.2763, 0.5008, 0.2754], ["O", 0.7506, 0.8244, 0.4618], ["O", 0.7029, 0.0127, 0.0856], ["O", 0.9345, 0.7384, 0.5684], ["O", 0.5011, 0.883, 0.1288], ["O", 0.0055, 0.9311, 0.4312], ["Zr", 0.6164, 0.6553, 0.365], ["O", 0.6264, 0.5231, 0.229], ["O", 0.6204, 0.6433, 0.5571], ["O", 0.9917, 0.6084, 0.8388], ["Zr", 0.0173, 0.0012, 0.8223], ["Zr", 0.6354, 0.3766, 0.7232], ["Al", 0.9918, 0.7881, 0.1682], ["O", 0.4837, 0.3713, 0.6201], ["O", 0.039, 0.7186, 0.0416], ["O", 0.6427, 0.4201, 0.0433], ["Zr", 0.4177, 0.4834, 0.9072], ["O", 0.5319, 0.1717, 0.1375], ["O", 0.0203, 0.954, 0.9913], ["O", 0.4513, 0.6527, 0.2785], ["O", 0.5074, 0.3408, 0.8734], ["Zr", 0.8048, 0.5978, 0.5713]]}, "structure_after_r2scan": {"lattice_angstrom": [[11.505, 0.103, 0.151], [0.103, 11.408, 0.092], [0.151, 0.092, 11.354]], "sites_fractional": [["O", 0.0627, 0.5363, 0.1787], ["O", 0.9, 0.8623, 0.8001], ["O", 0.1508, 0.3118, 0.1793], ["O", 0.4228, 0.7131, 0.6545], ["Zr", 0.2982, 0.3184, 0.6566], ["O", 0.3539, 0.2396, 0.4913], ["O", 0.8717, 0.2405, 0.6645], ["Zr", 0.6677, 0.129, 0.2473], ["Zr", 0.8926, 0.2559, 0.8422], ["Zr", 0.9521, 0.542, 0.3199], ["O", 0.3602, 0.172, 0.7335], ["Al", 0.0523, 0.0539, 0.5069], ["Zr", 0.7527, 0.3895, 0.1929], ["O", 0.5098, 0.1028, 0.9268], ["Zr", 0.8345, 0.883, 0.6281], ["O", 0.5281, 0.4991, 0.4409], ["Zr", 0.0885, 0.7575, 0.4738], ["Zr", 0.8528, 0.911, 0.341], ["Zr", 0.4454, 0.5458, 0.5956], ["Zr", 0.0308, 0.232, 0.2839], ["O", 0.683, 0.3047, 0.5479], ["O", 0.8709, 0.8776, 0.1612], ["O", 0.7685, 0.7145, 0.719], ["O", 0.7535, 0.2293, 0.1055], ["Zr", 0.2937, 0.8142, 0.7283], ["Zr", 0.1732, 0.8402, 0.9979], ["O", 0.4534, 0.8794, 0.8038], ["O", 0.1893, 0.7618, 0.6082], ["O", 0.5415, 0.5467, 0.7641], ["O", 0.7682, 0.0374, 0.5171], ["O", 0.9378, 0.3683, 0.9616], ["Al", 0.2081, 0.4773, 0.4064], ["O", 0.8577, 0.0813, 0.2664], ["O", 0.3221, 0.9417, 0.9908], ["O", 0.0616, 0.178, 0.8535], ["O", 0.6711, 0.7368, 0.1866], ["Zr", 0.4904, 0.0601, 0.7527], ["Zr", 0.6735, 0.6137, 0.0566], ["O", 0.7804, 0.5906, 0.3873], ["O", 0.2988, 0.7224, 0.886], ["O", 0.1113, 0.8917, 0.1747], ["O", 0.678, 0.288, 0.3215], ["O", 0.7663, 0.476, 0.6909], ["O", 0.4575, 0.3404, 0.2865], ["O", 0.3443, 0.4403, 0.0638], ["Zr", 0.5861, 0.7422, 0.7347], ["O", 0.9692, 0.0071, 0.6412], ["O", 0.8142, 0.6535, 0.9597], ["O", 0.0062, 0.1687, 0.1117], ["O", 0.1089, 0.5977, 0.4122], ["O", 0.7186, 0.2819, 0.8528], ["O", 0.5166, 0.8215, 0.3952], ["Zr", 0.9949, 0.3337, 0.5527], ["Zr", 0.5301, 0.3095, 0.4404], ["O", 0.6284, 0.1439, 0.6926], ["O", 0.1413, 0.0918, 0.3486], ["Zr", 0.1198, 0.2646, 0.0042], ["O", 0.4872, 0.6091, 0.0327], ["O", 0.2724, 0.1807, 0.0198], ["O", 0.1651, 0.9044, 0.8202], ["O", 0.6046, 0.747, 0.9146], ["Al", 0.1964, 0.4573, 0.1407], ["Zr", 0.3288, 0.076, 0.4577], ["O", 0.6736, 0.9515, 0.3009], ["Al", 0.7502, 0.1726, 0.5931], ["O", 0.6434, 0.899, 0.6593], ["O", 0.9313, 0.4908, 0.5074], ["O", 0.3065, 0.7604, 0.1179], ["O", 0.9608, 0.7377, 0.3104], ["O", 0.2984, 0.4762, 0.5272], ["O", 0.8415, 0.5391, 0.1446], ["O", 0.5468, 0.1134, 0.4046], ["O", 0.1055, 0.3629, 0.4042], ["O", 0.3339, 0.008, 0.2543], ["Zr", 0.5987, 0.9499, 0.4831], ["Zr", 0.4435, 0.4891, 0.2034], ["Zr", 0.393, 0.0756, 0.0738], ["Zr", 0.8826, 0.0444, 0.0758], ["O", 0.4357, 0.9879, 0.5731], ["O", 0.3211, 0.4637, 0.7592], ["Al", 0.184, 0.9633, 0.2803], ["Zr", 0.3836, 0.8095, 0.2678], ["O", 0.2328, 0.8433, 0.3715], ["Al", 0.6522, 0.8865, 0.1589], ["O", 0.1415, 0.4432, 0.9895], ["Zr", 0.6077, 0.249, 0.9905], ["O", 0.9068, 0.3642, 0.2847], ["O", 0.8616, 0.092, 0.8992], ["O", 0.1237, 0.324, 0.6583], ["Al", 0.8781, 0.7109, 0.8306], ["Zr", 0.439, 0.7905, 0.9826], ["O", 0.1952, 0.0469, 0.5623], ["Zr", 0.9806, 0.5437, 0.9987], ["O", 0.9756, 0.1841, 0.4633], ["O", 0.2738, 0.4984, 0.2686], ["O", 0.7542, 0.8231, 0.4667], ["O", 0.7046, 0.0123, 0.0869], ["O", 0.9364, 0.7364, 0.5725], ["O", 0.5003, 0.8872, 0.1282], ["O", 0.0031, 0.9261, 0.4324], ["Zr", 0.6132, 0.6516, 0.3677], ["O", 0.6247, 0.5231, 0.2305], ["O", 0.6198, 0.6485, 0.5616], ["O", 0.9919, 0.6088, 0.8354], ["Zr", 0.0168, 0.0037, 0.8169], ["Zr", 0.6339, 0.3727, 0.7208], ["Al", 0.9973, 0.7877, 0.1675], ["O", 0.4827, 0.3665, 0.6221], ["O", 0.0482, 0.7181, 0.0407], ["O", 0.6438, 0.423, 0.0441], ["Zr", 0.4109, 0.4901, 0.9016], ["O", 0.5293, 0.1697, 0.1415], ["O", 0.0218, 0.954, 0.989], ["O", 0.4462, 0.6497, 0.2871], ["O", 0.504, 0.3456, 0.8774], ["Zr", 0.8023, 0.6021, 0.5715]]}, "run_times": ["r²SCAN and HSE06 on the channel's crystal in our DFT code (8 atoms): 44 s on 16 vCPUs (Intel Xeon).", "melt, quench and vibrations of the glass with PET-MAD, 6 runs (116 atoms): 927 to 3,151 s each on 4 vCPUs (AMD EPYC, Intel Xeon).", "r²SCAN relaxation of the glass in our DFT code, 6 runs (116 atoms): 116 to 660 s each on 16 vCPUs (AMD EPYC, Intel Xeon).", "levels of the glass in our DFT code, once with HSE06 and twice with dielectric-dependent PBE0, 6 runs (116 atoms): 345 to 671 s each on 16 vCPUs (AMD EPYC, Intel Xeon).", "melt and quench of the insulator on the channel with PET-MAD, 10 runs (220 atoms): 418 to 1,483 s each on 16 vCPUs (AMD EPYC, Intel Xeon).", "r²SCAN relaxation of the stack in our DFT code, 10 runs (220 atoms): 241 to 523 s each on 16 vCPUs (Intel Xeon)."]}